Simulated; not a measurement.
{"formula": "Ba3Ga3NbSi2O14", "space_group": "P321", "property": "large polarons", "method": {"name": "r²SCAN, by Fröhlich's model and Feynman's solution of it, from the band masses, the Born charges and the vibrations at Γ", "program": "dft", "known_error": "In our tests on six simple semiconductors and halides, the electrons' coupling lay within 20% of the value that follows from measurements in five (listed by Devreese, arXiv:cond-mat/0004497) and was half of it in CuCl (whose measured phonon we took from memory), and holes, edges of d or f bands and compounds of Pb, Bi or Po weren't tested."}, "notes": ["Masses are in electron masses, at the polar phonons' energy from each band edge, and α is the Fröhlich coupling. The model leaves out short-range forces, which can trap a carrier whatever its α.", "Here k is in the reciprocal vectors of the cell that is given.", "The remaining notes are on the crystal's structure and ground state.", "In a wide-gap oxide of Ti, V, Nb, Ta, Mo or W, the gap in r²SCAN is typically 0 to 15% below the measured edge of absorption, by our tests."], "values": {"electron_frohlich_coupling": 4.42, "electron_polaron_binding_meV": 269, "electron_polaron_mass_m_e": null, "hole_frohlich_coupling": 8.45, "hole_polaron_binding_meV": null, "hole_polaron_mass_m_e": null, "mean_longitudinal_polar_phonon_meV": 57}, "structure": {"cell": {"a": 8.537, "c": 5.2}, "sites": [["Ba", "3e", 0.4305, 0, 0], ["Ga", "3f", 0.7438, 0, 0.5], ["Nb", "1a", 0, 0, 0], ["Si", "2d", "1/3", "2/3", 0.4805], ["O", "2d", "1/3", "2/3", 0.7872], ["O", "6g", 0.1096, 0.8925, 0.7737], ["O", "6g", 0.1758, 0.701, 0.3549]], "relaxed_in": "r²SCAN", "starting_structure": "a calculated one from the Materials Project"}, "ground_state": {"method": "r²SCAN", "program": "dft", "energy_above_hull_meV_per_atom": 0, "magnetic_order": "none"}, "notes_on_the_results": {"notes": ["ε∞ is 3.38 and ε₀ is 12.6, and 1/ε∞ − 1/ε₀, as a mean over directions, is 0.216. The longitudinal polar modes that screen most lie between 23 and 118 meV. One mean stands for them only roughly.", "Electrons, at Γ: the conductivity mass is 1.4, and α uses ⟨√m⟩² = 1.6. Summed over the polar modes, α is 4.42, and with a mean phonon of 57 meV the length √(ħ/2mω) is 6.5 Å. The polaron is bound by 269 meV, and its mass is 5.8. With the band's anisotropy, the coupling adds to the polaron's mass, to first order, as α = 5.91 would in a round band. By direction and band, the masses run from about 0.53 to 3.8 or more, so one mass stands for them only roughly. The polaron's mass counts as no value, since at so strong a coupling it rises steeply with any error in α, and the carrier may trap itself.", "Holes, at K: the conductivity mass is 4.8, and α uses ⟨√m⟩² = 5.8. Summed over the polar modes, α is 8.45, and with a mean phonon of 57 meV the length √(ħ/2mω) is 3.4 Å. The polaron is bound by 599 meV, and its mass is 400. With the band's anisotropy, the coupling adds to the polaron's mass, to first order, as α = 12.37 would in a round band. By direction and band, the masses run from about 1.5 to 17 or more, so one mass stands for them only roughly. The polaron's binding and mass count as no value, since so strongly coupled a carrier may well trap itself and hop, which a large polaron's model doesn't describe. Another valley at a point near k = (0, 0.02, 0.31), 0.05 eV further from the gap, is left out.", "Each band within 0.12 eV of an edge is calculated out to 0.4 Å⁻¹ from it, and interpolated smoothly between the calculated directions. The conductivity mass is from the carriers' mean squared speed in those bands, by Boltzmann's weights. Their kT is set to two fifths of the phonons' energy, so that a parabolic band's current would be carried at that energy.", "For the coupling and the range of masses, a band is taken as a parabola in each direction, which understates α and the polaron's mass where it flattens further out. Where it doesn't reach the phonons' energy, the parabola is fitted where it comes nearest to that, and is rough. In the coupling, a split-off band counts by its Boltzmann factor at 300 K, or is left out if it's over 0.04 eV away and flat in some direction. A polaron's mass is the conductivity mass times the factor that Feynman's whole solution gives for the ellipsoid that best fits its band."]}, "run_times": {"this_property": ["r²SCAN DFPT Γ-point phonons, permittivity and Born charges with their ground state (23 atoms, 36 k-points, 36-point k-mesh for the density and further k-points of its own for the field's response): 99 s on 16 vCPUs (Intel Xeon).", "r²SCAN single point with band energies, 2 runs (23 atoms, 36 k-points): 14 s (bands at 56 k-points) and 18 s (bands at 71 k-points) on 16 vCPUs (AMD EPYC).", "r²SCAN single point with band energies, 4 runs (23 atoms, 36 k-points): from 21 s (bands at 1 k-point) to 30 s (bands at 15 k-points) on 4 vCPUs (AMD EPYC), summing to 1.7 min.", "Together these used 42 vCPU-minutes."]}}